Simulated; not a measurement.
{"formula": "BaAu2Sn2", "space_group": "I4/mmm", "property": "electric field gradients and quadrupole couplings", "method": {"name": "r²SCAN", "program": "dft", "known_error": "These runs use's own PAW data, which differ from the ground state's."}, "notes": ["The gradients are for atoms at rest. Vzz is the tensor's principal value of largest size. A coupling is the size of eQVzz/h, for the isotope's tabulated quadrupole moment Q (Stone, IAEA, INDC(NDS)-0833, 2021).", "Spin–orbit coupling is left out, which can move the gradients at and beside Au and Sn. In our tests it moved some heavy elements' by next to nothing, and Bi's in Bi₂Se₃ by over half."], "caution": "Some of these results are doubtful; see the notes after them.", "structure": {"cell": {"a": 4.75, "c": 11.743}, "sites": [["Ba", "2a", 0, 0, 0], ["Au", "4e", 0, 0, 0.381], ["Sn", "4d", 0, 0.5, 0.25]], "relaxed_in": "r²SCAN", "starting_structure": "a calculated one from the Open Quantum Materials Database"}, "values": {"sites": {"Ba": {"Vzz_1e21_V_per_m2": 7.27, "asymmetry": 0.0, "isotope": "137Ba", "quadrupole_coupling_size_MHz": 41.5, "highest_NQR_line_MHz": 20.7}, "Au": {"Vzz_1e21_V_per_m2": -7.82, "asymmetry": 0.0, "Vzz_axis": "along c (towards a neighbouring Au)", "isotope": "197Au", "quadrupole_coupling_size_MHz": 103, "highest_NQR_line_MHz": 51.7}, "Sn": {"Vzz_1e21_V_per_m2": -13.6, "asymmetry": 0.0}}}, "ground_state": {"method": "r²SCAN", "program": "dft", "energy_above_hull_meV_per_atom": 46, "magnetic_order": "none"}, "notes_on_the_results": {"notes": ["By Löwdin's projections in the DFT code, Au's d orbitals hold 9.64 electrons, and dxy + dx²−y² − (dxz + dyz)/2 − dz² is −0.04, with z along the axis of Vzz. These counts move charge from anions to cations, so they compare only between sites with like neighbours, and to about 0.03 electron. A positive imbalance makes Vzz more positive, but uneven p orbitals, which aren't counted, often outweigh it.", "The gradient at Au is less sure than the known error says. Those of linear gold(I) were 11 to 38% too small, and those of square-planar gold(III) up to 1.9 mm/s off, most of all where the measured one is near zero.", "At Ba and Sn, a coarser mesh of k-points may change the gradient by up to a quarter, or by 0.04 × 10²¹ V/m² where it is small.", "The remaining notes are on the crystal's structure and ground state.", "The crystal lies 46 meV per atom above another structure of this formula, a measured one (COD 4338536) in space group P4/nmm."]}, "run_times": {"this_property": ["r²SCAN single point with electric field gradients (5 atoms, 3,087 k-points): 66 s on 4 vCPUs (Intel Xeon).", "r²SCAN single point with electric field gradients on a coarser k-mesh as a check (5 atoms, 1,600 k-points): 23 s on 4 vCPUs (Intel Xeon).", "r²SCAN single point (5 atoms, 864 k-points): 27 s on 4 vCPUs (Intel Xeon).", "Together these used 7.7 vCPU-minutes."]}}